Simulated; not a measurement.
{"formula": "MnS2O6F2", "space_group": "P-3", "property": "infrared spectrum", "method": {"name": "r²SCAN+U+rVV10 (U = 1.7 eV on Mn), from the harmonic vibrations at Γ and the Born charges, with those charges from Berry phases, and with the electronic permittivity in HSE06", "program": "dft", "known_error": "In our tests of r²SCAN on 200 measured infrared and Raman lines of 41 crystals, half of the frequencies were within 1.6% and nine in ten within 7%, soft ones worst, but no intensity was compared with a measurement; none of those tests was on a magnet."}, "notes": ["In our tests HSE06's electronic permittivity was 5% below the measured one in MnO, and 7 to 25% below PBEsol+U's in four oxides.", "By symmetry, the optical modes are 5Ag + 5Eg, seen in Raman spectra alone; and 5Au + 5Eu, seen in infrared spectra alone.", "Only a few kinds of bond are examined in naming a mode's motion, so it may also stretch others.", "The magnetic order has less symmetry than the atoms, and the modes are averaged over its domains, so any splitting that it causes is left out.", "The lines are at their harmonic, transverse frequencies. Stability away from Γ wasn't calculated. Intensities are areas, averaged over directions and for a mole of the formula as it's written. A relative one has the largest as 100, and is null where symmetry forbids the line. Brackets give the direction of the field that is absorbed. Only the main shares of the kinetic energy are given.", "The remaining notes are on the crystal's structure and ground state.", "In our tests on oxides of divalent Mn or Ni, the gap in r²SCAN with a U was mostly too narrow, by up to 1.8 eV.", "r²SCAN+U+rVV10 can choose the wrong magnetic order, or give one to a crystal that really has none."], "values": {"infrared_active_lines": 10, "strongest_line_cm-1": 1247, "its_intensity_km_per_mol": 3318, "total_intensity_km_per_mol": 5317, "highest_polar_longitudinal_frequency_cm-1": 1343, "lines": [{"frequency_cm-1": 91, "symmetry": "Eg", "relative_intensity": null, "raman_active": true, "kinetic_energy": "O 62%, F 22%, S 17%"}, {"frequency_cm-1": 99, "symmetry": "Eu (⊥ c)", "relative_intensity": 0, "raman_active": false, "kinetic_energy": "O 56%, F 36%", "motion": "turns SO₃F groups"}, {"frequency_cm-1": 130, "symmetry": "Ag", "relative_intensity": null, "raman_active": true, "kinetic_energy": "O 65%, S 22%", "motion": "shifts SO₃F groups"}, {"frequency_cm-1": 133, "symmetry": "Au (∥ c)", "relative_intensity": 0, "raman_active": false, "kinetic_energy": "O 75%, Mn 22%", "motion": "turns SO₃F groups"}, {"frequency_cm-1": 144, "symmetry": "Eg", "relative_intensity": null, "raman_active": true, "kinetic_energy": "F 44%, O 42%"}, {"frequency_cm-1": 207, "symmetry": "Eu (⊥ c)", "relative_intensity": 11, "raman_active": false, "kinetic_energy": "Mn 68%, F 17%"}, {"frequency_cm-1": 241, "symmetry": "Ag", "relative_intensity": null, "raman_active": true, "kinetic_energy": "O 79%", "motion": "turns SO₃F groups"}, {"frequency_cm-1": 273, "symmetry": "Au (∥ c)", "relative_intensity": 3, "raman_active": false, "kinetic_energy": "Mn 55%, O 34%", "motion": "stretches Mn–O"}, {"frequency_cm-1": 411, "symmetry": "Eu (⊥ c)", "relative_intensity": 2, "raman_active": false, "kinetic_energy": "O 73%, F 24%", "motion": "bends SO₃F groups"}, {"frequency_cm-1": 417, "symmetry": "Eg", "relative_intensity": null, "raman_active": true, "kinetic_energy": "O 73%, F 26%", "motion": "bends SO₃F groups"}, {"frequency_cm-1": 544, "symmetry": "Au (∥ c)", "relative_intensity": 4, "raman_active": false, "kinetic_energy": "O 57%, F 23%, S 19%", "motion": "bends SO₃F groups"}, {"frequency_cm-1": 553, "symmetry": "Ag", "relative_intensity": null, "raman_active": true, "kinetic_energy": "O 58%, F 30%", "motion": "bends SO₃F groups"}, {"frequency_cm-1": 590, "symmetry": "Eg", "relative_intensity": null, "raman_active": true, "kinetic_energy": "O 68%, S 23%", "motion": "bends SO₃F groups"}, {"frequency_cm-1": 595, "symmetry": "Eu (⊥ c)", "relative_intensity": 7, "raman_active": false, "kinetic_energy": "O 66%, S 24%", "motion": "bends SO₃F groups"}, {"frequency_cm-1": 799, "symmetry": "Au (∥ c)", "relative_intensity": 20, "raman_active": false, "kinetic_energy": "F 54%, S 39%", "motion": "stretches S–F"}, {"frequency_cm-1": 836, "symmetry": "Ag", "relative_intensity": null, "raman_active": true, "kinetic_energy": "F 48%, S 38%", "motion": "stretches S–F"}, {"frequency_cm-1": 1087, "symmetry": "Au (∥ c)", "relative_intensity": 12, "raman_active": false, "kinetic_energy": "O 89%", "motion": "stretches S–O symmetrically"}, {"frequency_cm-1": 1111, "symmetry": "Ag", "relative_intensity": null, "raman_active": true, "kinetic_energy": "O 84%, S 15%", "motion": "stretches S–O symmetrically"}, {"frequency_cm-1": 1244, "symmetry": "Eg", "relative_intensity": null, "raman_active": true, "kinetic_energy": "O 55%, S 45%", "motion": "stretches S–O antisymmetrically"}, {"frequency_cm-1": 1247, "symmetry": "Eu (⊥ c)", "relative_intensity": 100, "raman_active": false, "kinetic_energy": "O 56%, S 44%", "motion": "stretches S–O antisymmetrically"}]}, "structure": {"cell": {"a": 5.104, "c": 6.683}, "sites": [["Mn", "1a", 0, 0, 0], ["S", "2d", "1/3", "2/3", 0.2391], ["O", "6g", 0.0769, 0.3755, 0.188], ["F", "2d", "1/3", "2/3", 0.4723]], "relaxed_in": "r²SCAN+U+rVV10 (U = 1.7 eV on Mn)", "starting_structure": "a guess, made by putting other elements into another crystal's structure, and relaxing or resizing it with learned potentials"}, "ground_state": {"method": "r²SCAN+U+rVV10", "program": "dft", "energy_above_hull_meV_per_atom": 0, "magnetic_order": "antiferromagnetic"}, "notes_on_the_results": {"notes": ["The Born charges, as means over directions and each element's atoms, are 2.50 for Mn, 3.52 for S, −1.30 for O and −0.86 for F. A line's dipole needn't follow from the mean Born charges, since their principal values run from −2.24 to −0.72 for O and from −1.65 to −0.46 for F."]}, "run_times": {"this_property": ["r²SCAN+U+rVV10 finite-difference Γ-point phonons with their ground state (22 atoms, 45 k-points, spin-polarised): 3.7 min on 16 vCPUs (AMD EPYC).", "r²SCAN+U+rVV10 single point with Berry-phase polarisation, 34 runs (22 atoms, 45 k-points, spin-polarised): 5 to 50 s each on 16 vCPUs, summing to 14 min.", "HSE06 single point (22 atoms, 12 k-points, spin-polarised): 15 s on 16 vCPUs (Intel Xeon).", "HSE06 DFPT permittivity and Born charges with their ground state (22 atoms, 12 k-points, further k-points of its own for the field's response, spin-polarised): 2.4 min on 32 vCPUs (Intel Xeon).", "Together these used 6.2 vCPU-hours."]}}